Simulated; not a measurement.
{"material": "Pm-3m Ti₃AlN(110) on Pbam Ti₉Se₂(010)", "family": "joints between two conductors", "design": {"substrate": "Ti9Se2", "film": "Ti3AlN", "fit": 1}, "method": "One abrupt interface between two stoichiometric slabs in vacuum, at 0 K, with the film strained to the substrate. Indices are on the axes of each space group's standard setting. Each crystal was relaxed beforehand in r²SCAN+rVV10 in VASP. The learned potential PET-MAD ranked its faces and endings, and with D3 chose the arrangement, and but for magnetic metals and some other magnets set the film's thinning and inner displacements and each slab's far face, which DFT holds as they are. r²SCAN+rVV10 in our DFT code (PAW, 480 eV, dipole correction) relaxed up to 6 Å on each side of the interface, and the same atoms of each slab alone, for up to three pairs of endings. The values are those of the pair with the highest work of separation less the cost of its two cuts, which is the potential's less what the bare slabs gain in DFT.", "check_against_measurements": {"summary": "The works were compared with published values for 30 pairs. The 6 pairs of solid elements, whose values rest on estimated surface energies, were 0.27 J/m² off (root mean square), but the 24 of a metal on a carbide, nitride or boride, mostly measured as liquid drops and then raised by 28% (the median by which the solid metals' calculated surface energies exceed their liquids' measured surface tensions), were 1.3 J/m² too high on average, and their differences hardly beat predicting none (1.15 against 1.26 J/m²). The work functions of 41 faces, nearly all of elements, were 0.31 eV off, and 0.11 eV too low on average. Works between other compounds, and the distance, are unchecked. About a fifth of the library was added after this comparison: most of its magnets, ordered alloys and semimetals, every crystal of over 24 atoms, and those with Pr, Nd or a noble gas.", "properties": {"work of separation": {"bar": "missed, with an error in a change of 1.18 J/m², against a bar of 0.45 and 1.44 for predicting no change", "least_change_taken_as_resolved": "1.45 J/m²"}, "contact potential": {"bar": "missed, with an error in a change of 0.41 eV, against a bar of 0.30 and 0.82 for predicting no change", "least_change_taken_as_resolved": "0.45 eV"}}}, "warnings": ["Nothing tests how far the two crystals would react in time, or whether this interface could be grown. Other faces, endings or oxygen contents can give very different values."], "substrate": {"formula": "Ti9Se2", "space_group": "Pbam", "lattice_lengths_A": [6.796, 15.381, 3.469], "face": "(010)", "cells_in_the_ending": 1, "outer_planes_before_relaxing": "TiSe, Ti at 1.1 Å, Ti at 2.0 Å, Ti at 2.4 Å", "on_the_relaxed_bare_face": "each element's outermost atom lies at a depth of 0.0 Å for Se and 0.3 Å for Ti", "bare_work_function_eV": 4.04}, "film": {"formula": "Ti3AlN", "space_group": "Pm-3m", "lattice_lengths_A": [4.11, 4.11, 4.11], "face": "(110)", "cells_in_the_ending": 1, "outer_planes_before_relaxing": "Ti₂, TiAlN at 1.5 Å, Ti₂ at 2.9 Å", "on_the_relaxed_bare_face": "each element's outermost atom lies at a depth of 0.0 Å for Ti, 1.3 Å for Al and 1.4 Å for N", "note": "The lattice lengths are the unstrained crystal's, and the bare levels the strained film's.", "bare_work_function_eV": 3.46}, "fit": "3 cells of Ti₃AlN(110) on 3 of Ti₉Se₂(010), with [1-11] along [100], in 70.7 Å² and 126 atoms; the film is strained by +3.4% and −4.5% in the plane and +0.8% along its normal", "values": {"work_of_separation_J_per_m2": 3.22, "shortest_distance_across_A": 2.53, "contact_potential_eV": -0.57}, "standard_errors": {}, "definitions": {"work_of_separation_J_per_m2": "The energy to part the interface into two relaxed slabs, with the film still strained.", "shortest_distance_across_A": "The shortest distance between an atom of the substrate and one of the film.", "contact_potential_eV": "The film's work function less the substrate's, on the bare faces that join."}, "search": ["the learned potential PET-MAD, with D3's dispersion, relaxed 32 placings of 3 pairs of endings, and has a work of separation of 3.56 J/m² for this one", "Ti₉Se₂ ends, before relaxing and in one cell of its face, in TiSe, Ti at 1.1 Å, Ti at 2.0 Å, Ti at 2.4 Å", "Ti₃AlN ends, before relaxing and in one cell of its face, in Ti₂, TiAlN at 1.5 Å, Ti₂ at 2.9 Å"], "other_endings": ["in the same DFT with Ti₃AlN ending in Ti, TiAlN at 1.5 Å, Ti₂ at 2.9 Å (the cut goes through a plane of Ti₂, and leaves it partly filled, with Ti), which ranks 0.65 J/m² behind: contact potential −1.13 eV and work of separation 2.49 J/m², with a bare work function of 2.90 eV for Ti₃AlN and N–Ti nearest across (its joined cell's furthest atom, of Ti, moved 0.87 Å)", "in the same DFT with Ti₃AlN ending in TiAlN, Ti₂ at 1.5 Å, TiAlN at 2.9 Å, which ranks 0.87 J/m² behind: contact potential −0.34 eV and work of separation 2.38 J/m², with a bare work function of 3.70 eV for Ti₃AlN and N–Ti nearest across (its joined cell's furthest atom, of Ti, moved 1.51 Å; less sure, for a rearranged joined cell)"], "bonding": "shortest distance across 2.53 Å (Ti–Se, the film's atom first); contacts within 1.17 times their covalent radii and 0.7 Å of both atoms' shortest: Ti–Se 9.9 per nm² at 2.53–2.93 Å, Ti–Ti 25.5 per nm² at 2.64–3.56 Å, Al–Ti 2.8 per nm² at 2.96–3.24 Å", "structure": {"cell_A": [[0.0, 6.796, 0.0], [-10.406, 0.0, 0.0], [0.0, 0.0, 40.32]], "symbols": "Ti Se Ti Ti Ti Ti Ti Ti Ti Se Ti Ti Se Ti Ti Ti Ti Ti Ti Ti Se Ti Ti Se Ti Ti Ti Ti Ti Ti Ti Se Ti Ti Se Ti Ti Ti Ti Ti Ti Ti Se Ti Ti Se Ti Ti Ti Ti Ti Ti Ti Se Ti Ti Se Ti Ti Ti Ti Ti Ti Ti Se Ti Ti Al N Ti Ti Ti Al N Ti Ti Ti Al N Ti Ti Ti Al N Ti Ti Ti Al N Ti Ti Ti Al N Ti Ti Ti Al N Ti Ti Ti Al N Ti Ti Ti Al N Ti Ti Ti Al N Ti Ti Ti Al N Ti Ti Ti Al N Ti Ti", "substrate_atoms": 66, "positions_from_the_learned_potential_A": [[-6.94, 1.94, 7.52], [-5.21, 6.76, 7.32], [-5.2, 4.1, 8.2], [-6.94, 6.1, 9.14], [-5.2, 1.54, 9.55], [-6.94, 3.45, 10.21], [-5.2, 5.3, 11.17], [-6.94, 0.72, 11.54], [-5.2, 2.74, 12.44], [-5.2, 0.12, 13.32], [-6.94, 4.89, 13.51], [-6.94, 1.49, 14.77], [-5.2, 3.52, 14.96], [-5.2, 6.14, 15.84], [-6.95, 4.11, 16.75], [-5.17, 1.91, 17.04], [-6.95, 0.06, 17.99], [-5.36, 4.93, 18.78], [-6.87, 2.62, 19.11], [-5.22, 0.59, 20.61], [-5.13, 3.23, 20.82], [-6.87, 5.12, 21.26], [-3.47, 1.94, 7.52], [-1.74, 6.76, 7.32], [-1.73, 4.1, 8.2], [-3.47, 6.1, 9.14], [-1.73, 1.54, 9.55], [-3.47, 3.45, 10.21], [-1.73, 5.3, 11.17], [-3.47, 0.72, 11.54], [-1.73, 2.74, 12.44], [-1.73, 0.12, 13.32], [-3.47, 4.89, 13.51], [-3.47, 1.49, 14.77], [-1.73, 3.52, 14.96], [-1.73, 6.14, 15.84], [-3.47, 4.14, 16.76], [-1.76, 1.87, 17.1], [-3.58, 0.02, 18.12], [-1.61, 4.96, 18.67], [-3.43, 2.69, 19.09], [-1.81, 0.77, 20.07], [-1.69, 3.39, 20.96], [-3.41, 5.3, 20.72], [-0.01, 1.94, 7.52], [-8.68, 6.76, 7.32], [-8.67, 4.1, 8.2], [-0.0, 6.1, 9.14], [-8.67, 1.54, 9.55], [-10.4, 3.45, 10.21], [-8.67, 5.3, 11.17], [-10.41, 0.72, 11.54], [-8.67, 2.74, 12.44], [-8.67, 0.12, 13.32], [0.0, 4.89, 13.51], [0.0, 1.49, 14.77], [-8.67, 3.52, 14.96], [-8.67, 6.14, 15.84], [-10.39, 4.11, 16.74], [-8.65, 1.92, 17.06], [-10.31, 0.06, 17.99], [-8.67, 4.88, 18.85], [-10.4, 2.64, 19.1], [-8.49, 0.57, 20.24], [-8.65, 3.17, 20.83], [-0.38, 5.89, 21.29], [-0.11, 6.71, 33.0], [-1.85, 4.45, 32.72], [-1.84, 1.05, 32.83], [-2.77, 6.7, 31.51], [-0.93, 2.2, 31.5], [-1.85, 4.45, 29.9], [-0.11, 6.72, 29.99], [-3.58, 5.59, 29.98], [-0.97, 2.18, 28.51], [-2.72, 6.72, 28.51], [-0.09, 6.77, 27.06], [-1.84, 4.44, 27.02], [-1.84, 1.07, 27.03], [-2.68, 6.7, 25.56], [-1.12, 2.17, 25.43], [-1.85, 4.34, 23.62], [-0.22, 6.64, 24.12], [-3.54, 5.61, 24.08], [-0.01, 1.88, 22.32], [-2.68, 0.18, 22.76], [-3.58, 2.18, 33.0], [-5.32, 6.72, 32.72], [-5.31, 3.31, 32.83], [-6.24, 2.17, 31.51], [-4.4, 4.46, 31.5], [-5.32, 6.71, 29.9], [-3.58, 2.18, 29.99], [-7.05, 1.05, 29.98], [-4.44, 4.45, 28.51], [-6.19, 2.19, 28.51], [-3.58, 2.18, 27.16], [-5.31, 6.73, 27.03], [-5.31, 3.33, 27.05], [-6.06, 2.22, 25.52], [-4.38, 4.5, 25.63], [-5.32, 6.77, 23.85], [-3.62, 2.2, 24.31], [-7.05, 1.09, 24.14], [-4.6, 4.31, 22.99], [-6.89, 2.24, 22.46], [-7.05, 4.45, 33.0], [-8.79, 2.18, 32.72], [-8.78, 5.58, 32.83], [-9.7, 4.44, 31.51], [-7.87, 6.73, 31.5], [-8.79, 2.18, 29.9], [-7.05, 4.45, 29.99], [-0.11, 3.32, 29.98], [-7.91, 6.71, 28.51], [-9.66, 4.45, 28.51], [-7.08, 4.4, 27.09], [-8.79, 2.18, 27.15], [-8.8, 5.57, 27.05], [-9.8, 4.46, 25.62], [-7.81, 6.66, 25.66], [-8.78, 2.17, 24.53], [-6.99, 4.46, 24.18], [-0.1, 3.22, 24.01], [-8.23, 6.78, 22.92], [-9.29, 4.36, 22.91]], "relaxed_positions_A": [[-6.94, 1.94, 7.52], [-5.21, 6.76, 7.32], [-5.2, 4.1, 8.2], [-6.94, 6.1, 9.14], [-5.2, 1.54, 9.55], [-6.94, 3.45, 10.21], [-5.2, 5.3, 11.17], [-6.94, 0.72, 11.54], [-5.2, 2.74, 12.44], [-5.2, 0.12, 13.32], [-6.94, 4.89, 13.51], [-6.94, 1.49, 14.77], [-5.2, 3.52, 14.96], [-5.2, 6.14, 15.84], [-6.94, 4.13, 16.79], [-5.18, 1.91, 17.03], [-6.94, 0.03, 18.02], [-5.35, 4.9, 18.91], [-6.82, 2.55, 19.2], [-5.18, 0.51, 20.79], [-5.1, 3.17, 20.99], [-6.99, 5.15, 21.15], [-3.47, 1.94, 7.52], [-1.74, 6.76, 7.32], [-1.73, 4.1, 8.2], [-3.47, 6.1, 9.14], [-1.73, 1.54, 9.55], [-3.47, 3.45, 10.21], [-1.73, 5.3, 11.17], [-3.47, 0.72, 11.54], [-1.73, 2.74, 12.44], [-1.73, 0.12, 13.32], [-3.47, 4.89, 13.51], [-3.47, 1.49, 14.77], [-1.73, 3.52, 14.96], [-1.73, 6.14, 15.84], [-3.48, 4.13, 16.82], [-1.77, 1.83, 17.16], [-3.66, 0.04, 18.12], [-1.65, 4.99, 18.66], [-3.49, 2.61, 19.16], [-1.75, 0.72, 20.07], [-1.69, 3.33, 20.97], [-3.3, 5.3, 20.75], [-0.01, 1.94, 7.52], [-8.68, 6.76, 7.32], [-8.67, 4.1, 8.2], [-0.0, 6.1, 9.14], [-8.67, 1.54, 9.55], [-10.4, 3.45, 10.21], [-8.67, 5.3, 11.17], [-10.41, 0.72, 11.54], [-8.67, 2.74, 12.44], [-8.67, 0.12, 13.32], [0.0, 4.89, 13.51], [0.0, 1.49, 14.77], [-8.67, 3.52, 14.96], [-8.67, 6.14, 15.84], [-10.39, 4.13, 16.78], [-8.61, 1.91, 17.1], [-10.25, 0.03, 17.96], [-8.65, 4.83, 18.86], [-10.41, 2.65, 19.11], [-8.59, 0.53, 20.26], [-8.65, 3.13, 20.89], [-0.43, 5.87, 21.36], [-0.17, 6.78, 33.11], [-1.91, 4.52, 32.83], [-1.9, 1.12, 32.94], [-2.82, 6.77, 31.62], [-0.99, 2.27, 31.61], [-1.91, 4.52, 30.01], [-0.17, 6.79, 30.1], [-3.64, 5.66, 30.09], [-1.03, 2.25, 28.62], [-2.78, 6.79, 28.62], [-0.15, 6.87, 27.14], [-1.91, 4.5, 27.15], [-1.9, 1.16, 27.12], [-2.66, 6.71, 25.66], [-1.26, 2.26, 25.46], [-1.92, 4.43, 23.68], [-0.22, 6.7, 24.19], [-3.6, 5.73, 24.19], [-0.02, 1.91, 22.38], [-2.73, 0.18, 22.8], [-3.64, 2.25, 33.11], [-5.38, 6.79, 32.83], [-5.37, 3.38, 32.94], [-6.29, 2.24, 31.62], [-4.46, 4.53, 31.61], [-5.38, 6.78, 30.01], [-3.64, 2.25, 30.1], [-7.11, 1.13, 30.09], [-4.5, 4.52, 28.62], [-6.25, 2.26, 28.62], [-3.67, 2.21, 27.17], [-5.37, 6.78, 27.15], [-5.35, 3.41, 27.17], [-6.22, 2.3, 25.71], [-4.41, 4.53, 25.7], [-5.37, 6.91, 24.32], [-3.8, 2.33, 24.21], [-7.14, 1.17, 24.3], [-4.76, 4.81, 22.89], [-6.88, 2.3, 22.65], [-7.11, 4.52, 33.11], [-8.84, 2.26, 32.83], [-8.84, 5.65, 32.94], [-9.76, 4.51, 31.62], [-7.93, 6.8, 31.61], [-8.85, 2.25, 30.01], [-7.11, 4.52, 30.1], [-0.17, 3.39, 30.09], [-7.96, 6.78, 28.62], [-9.72, 4.52, 28.62], [-7.12, 4.49, 27.22], [-8.84, 2.27, 27.24], [-8.88, 5.63, 27.16], [-9.89, 4.51, 25.75], [-7.9, 6.75, 25.8], [-8.9, 2.2, 24.61], [-7.05, 4.55, 24.34], [-0.17, 3.3, 24.08], [-8.14, 6.79, 23.0], [-9.32, 4.41, 22.98]], "largest_force_eV_per_A": 0.016}, "run_times": ["structure search with the learned potential PET-MAD and D3 (126 atoms): 201 s on 16 vCPUs (Intel Xeon).", "r²SCAN+rVV10 relaxation of a slab in our DFT code, 7 runs (60 to 126 atoms): 46 to 1,468 s each on 16 vCPUs (AMD EPYC).", "r²SCAN+rVV10 single point of a slab in our DFT code, 7 runs (60 to 126 atoms): 58 to 720 s each on 16 vCPUs (AMD EPYC, Intel Xeon)."]}